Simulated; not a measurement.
{"formula": "Ac2NiO4", "space_group": "I4/mmm", "property": "Bader charges", "method": {"name": "r²SCAN+U (U = 2.4 eV on Ni), with Bader's analysis of the density", "program": "our DFT code", "known_error": "In our tests on over 100 crystals, our DFT code's and VASP's mean charges of an element differed by 0.01 e in the median, and by about 0.3 e at most, in perchlorates, where our DFT code's match a calculation with all the electrons."}, "notes": ["Sites are numbered by element in the order of the structure's list, and are given only where an element's atoms differ by 0.05 e or more.", "A Bader charge is not an oxidation state: in a salt it's usually smaller, and in an alloy it also counts how the atoms share the space.", "Our own script averages the atoms' charges, and gives any maximum of the density on a bond between two like atoms of a non-metal or metalloid to those atoms.", "The values leave out spin–orbit coupling.", "The remaining notes are on the crystal's structure and ground state.", "In our tests on oxides of divalent Mn or Ni, the gap in r²SCAN with a U was mostly too narrow, by up to 1.8 eV.", "r²SCAN+U can choose the wrong magnetic order, or give one to a crystal that really has none."], "structure": {"cell": {"a": 3.947, "c": 13.11}, "sites": [["Ni", "2a", 0, 0, 0], ["Ac", "4e", 0, 0, 0.3643], ["O", "4c", 0, 0.5, 0], ["O", "4e", 0, 0, 0.1737]], "relaxed_in": "r²SCAN+U (U = 2.4 eV on Ni)", "starting_structure": "a calculated one from the Alexandria database"}, "values": {"mean_charges_e": {"Ni": 1.25, "Ac": 2.22, "O": -1.42}, "charges_of_unlike_sites_e": {"O1": -1.39, "O2": -1.46}, "mean_basin_volumes_Å3": {"Ni": 8.2, "Ac": 20.8, "O": 13.1}}, "ground_state": {"method": "r²SCAN+U", "program": "our DFT code", "energy_above_hull_meV_per_atom": 0, "magnetic_order": "antiferromagnetic"}, "run_times": {"this_property": ["Our DFT code, r²SCAN+U single point with Bader charges (14 atoms, 200 k-points, spin-polarised): 21 s on 16 vCPUs (Intel Xeon)."]}}